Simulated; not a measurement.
{"formula": "La2O2Te", "space_group": "I4/mmm", "property": "point defect", "of": {"defect": "Te vacancy"}, "method": {"name": "HSE06 supercell at one k-point, with the atoms held where r²SCAN left them after a search in PBEsol, and corrected for its size", "program": "VASP 6.6.1, with our DFT code for the band gap and the permittivities, and pydefect 0.10.1 for the correction", "known_error": "Seven anion vacancies' levels were 0.5 eV from measured ones on average."}, "notes": ["Charges from +2 to 0 were calculated, in a supercell of 60 atoms whose images lie 11.7 Å apart. There, at one mean-value k-point, away from Γ, VASP relaxed six defect structures with PBEsol, and then, with r²SCAN, the best at each charge that the defect held. A relaxation stops, often at its first step in the second functional, once it is predicted to gain under 4 meV more in the first or 8 meV in the second, and that gain is counted. One that runs out of steps may have up to 50 meV left. The size correction (after Kumagai and Oba) uses a static permittivity of 16 to 24 by axis.", "The remaining notes are on the crystal's structure and ground state.", "The gap in r²SCAN is typically 20 to 30% too narrow, by our tests.", "With spin–orbit coupling a gap in r²SCAN is usually too narrow, so it needn't be nearer the real one than the gap without."], "caution": "Some of these results are doubtful; see the notes after them.", "structure": {"cell": {"a": 4.131, "c": 13.159}, "sites": [["La", "4e", 0, 0, 0.3409], ["O", "4d", 0, 0.5, 0.25], ["Te", "2a", 0, 0, 0]], "relaxed_in": "r²SCAN", "starting_structure": "a measured one from the Crystallography Open Database"}, "values": {"host_band_gap_eV": 2.78, "stable_charges": [2, 1, 0], "further_charges_may_be_stable": true, "transition_levels": [{"charges": "+2/+1", "above_valence_band_eV": 1.73, "below_conduction_band_eV": 1.04}, {"charges": "+1/0", "above_valence_band_eV": 2.27, "below_conduction_band_eV": 0.51}]}, "ground_state": {"method": "r²SCAN", "program": "our DFT code", "energy_above_hull_meV_per_atom": 0, "magnetic_order": "none"}, "notes_on_the_results": {"notes": ["VASP then ran HSE06 on three of the defect's structures and on the perfect cell, with the atoms held. Those are the states that were stable in r²SCAN or might become so, and the hybrid hasn't tested any other charge. The valence-band top is the perfect cell's highest level, moved by r²SCAN's step from its k-point to the true top, and the gap of 2.8 eV is HSE06's by our DFT code. These values leave out spin–orbit coupling, which narrows the ground state's gap by 0.19 eV.", "As the Fermi level rises through the gap, the defect's charge goes from +2 to +1, then 0. (+2/+1) lies 1.73 eV above the valence-band top and 1.04 eV below the conduction-band bottom. (+1/0) lies 2.27 eV above the valence-band top and 0.51 eV below the conduction-band bottom. No negative state was found to be stable in the gap.", "Counting from the valence-band top, the study from r²SCAN's energies, in the same gap, has (+2/+1) at 1.62 eV; (+1/0) at 2.17 eV.", "At a charge of +2, its 8 nearest La (at first 3.59 Å away) move about 0.1 Å outwards, its 8 nearest O (at first 3.88 Å away) move by under 0.05 Å on average, and its 4 nearest Te (at first 4.13 Å away) move about 0.3 Å inwards. At a charge of +1, with one unpaired electron, its 8 nearest La (at first 3.59 Å away) move about 0.05 Å outwards, its 8 nearest O (at first 3.88 Å away) move by under 0.05 Å on average, and its 4 nearest Te (at first 4.13 Å away) move about 0.2 Å inwards. At a charge of 0, its 8 nearest La (at first 3.59 Å away) move by under 0.05 Å on average, its 8 nearest O (at first 3.88 Å away) move by under 0.05 Å on average, and its 4 nearest Te (at first 4.13 Å away) move about 0.1 Å inwards.", "Much of the conduction-band bottom lies on La, whose 4f levels r²SCAN misplaces, so the defect's levels are less sure than usual. No run was made at a negative charge, since the search stops where PBEsol shows no level of the defect's own for more electrons, so such a state isn't ruled out.", "HSE06 often makes so wide a gap too narrow, by a few tenths of an eV or, in the widest, by over 2 eV, so levels may lie further from one edge or both than is given, and one just inside the true gap may be missed."]}, "run_times": {"this_property": ["Our DFT code, r²SCAN single point (5 atoms, 100 k-points): 5 s on 4 vCPUs (AMD EPYC).", "Our DFT code, HSE06 single point with band energies (5 atoms, 147 k-points, bands at 4 k-points): 54 s on 16 vCPUs (AMD EPYC).", "Our DFT code, r²SCAN single point with band energies (5 atoms, 147 k-points, bands at 4 k-points): 6 s on 4 vCPUs (AMD EPYC).", "Our DFT code, r²SCAN DFPT Γ-point phonons, permittivity and Born charges with their ground state (5 atoms, 147 k-points, further k-points of its own for the field's response): 46 s on 4 vCPUs (AMD EPYC).", "pydefect, finite-size charge corrections, 8 runs: 2 to 3 s each on 4 vCPUs (Intel Xeon), summing to 17 s.", "Its runs, timed or not, include those on the perfect crystal, and the semilocal search for the defect's structures."]}}